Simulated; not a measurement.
{"formula": "Sr11In7", "space_group": "Fm-3m", "property": "Bader charges", "method": {"name": "r²SCAN, with Bader's analysis of the density", "program": "our DFT code", "known_error": "In our tests on over 100 crystals, our DFT code's and VASP's mean charges of an element differed by 0.01 e in the median, and by about 0.3 e at most, in perchlorates, where our DFT code's match a calculation with all the electrons."}, "notes": ["Sites are numbered by element in the order of the structure's list, and are given only where an element's atoms differ by 0.05 e or more.", "A Bader charge is not an oxidation state: in a salt it's usually smaller, and in an alloy it also counts how the atoms share the space.", "Our own script averages the atoms' charges, and gives any maximum of the density on a bond between two like atoms of a non-metal or metalloid to those atoms.", "Electrons between the atoms, as in an electride, count as an atom's unless the density has a maximum there."], "caution": "The crystal's structure or ground state is in some doubt; see the notes after the results.", "values": {"mean_charges_e": {"Sr": 1.19, "In": -1.87}, "charges_of_unlike_sites_e": {"Sr1": 0.23, "Sr2": 1.17, "Sr3": 1.28, "Sr4": 1.21, "In1": -2.56, "In2": -1.35}, "mean_basin_volumes_Å3": {"Sr": 27.2, "In": 58.2}}, "structure": {"cell": {"a": 17.815}, "sites": [["Sr", "4a", 0, 0, 0], ["Sr", "4b", 0.5, 0.5, 0.5], ["Sr", "32f", 0.3705, 0.3705, 0.3705], ["Sr", "48h", 0, 0.1677, 0.1677], ["In", "24e", 0.2813, 0, 0], ["In", "32f", 0.19, 0.19, 0.19]], "relaxed_in": "r²SCAN", "starting_structure": "a calculated one from the Materials Project"}, "ground_state": {"method": "r²SCAN", "program": "our DFT code", "energy_above_hull_meV_per_atom": 11, "magnetic_order": "antiferromagnetic"}, "notes_on_the_results": {"notes": ["The remaining notes are on the crystal's structure and ground state.", "DFT often gives a metal weak moments that the real one lacks, so this one's may not be real."]}, "run_times": {"this_property": ["Our DFT code, r²SCAN single point with Bader charges, 2 runs (72 atoms, 32 k-points, spin-polarised): 29 to 31 min each on 16 vCPUs (AMD EPYC)."]}}